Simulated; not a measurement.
{"formula": "Mg2Ge2As3P", "space_group": "C2", "property": "lattice thermal conductivity", "of": {"temperature_K": 300}, "method": {"name": "the phonons' Boltzmann equation with three-phonon, four-phonon and isotope scattering, and wave-like tunnelling between branches, on forces from r²SCAN", "program": "The DFT code, phono3py 4.13 and FourPhonon 1.3, with our own scripts for the force constants", "known_error": "In our test of r²SCAN near 300 K on 44 crystals that are bonded in three dimensions, it lay typically 13% above single crystals' measured values and 50% above polycrystals', and one in ten was off by a factor of 2."}, "notes": ["As and P are ordered here on sites with like surroundings, over which a real sample may mix them at random. The conductivity is the ordered model's. Scattering by disorder is left out, so the disordered alloy's may be several times lower, above all where it mixes unlike masses.", "The conductivity is a mean over directions, for the perfect lattice as it is at 0 K, whether or not that survives to this temperature.", "The force constants were fitted to the forces in 178 randomly displaced supercells, with Born charges found by perturbation theory with r²SCAN.", "The strongest bonds set the cubic forces' share, which says little of a loosely held atom.", "The carriers' medians are weighted by the heat that each mode carries, and that of the free path needn't be the product of the other two. These medians follow whichever modes still carry the heat, so more scattering can raise them.", "Branches are counted from the lowest at each wavevector.", "The phonons' mesh has 1,430 wavevectors, and a listed mode's share of the heat is that of all its equivalent wavevectors together. The modes nearest Γ also stand for the longer waves that the mesh misses, so their shares, and those of the lowest frequencies, depend on the mesh.", "Tunnelling between branches is in the conductivity, and is left out of the shares of the heat and of the medians.", "The grains' walls are taken to scatter every phonon. The values by axis within one grain have the bulk crystal's tunnelling.", "An element's sites are numbered in the order in which the structure lists them.", "Wavevectors q are in the reciprocal axes of the conventional cell.", "The remaining notes are on the crystal's structure and ground state.", "The gap in r²SCAN is typically 20 to 30% too narrow, by our tests."], "structure": {"cell": {"a": 12.411, "b": 5.931, "c": 5.892, "beta": 117.86}, "sites": [["Mg", "4c", 0.1209, 0, 0.8637], ["Ge", "4c", 0.1235, 0.488, 0.3786], ["As", "2a", 0, 0.7149, 0], ["As", "4c", 0.2501, 0.7412, 0.727], ["P", "2b", 0, 0.2741, 0.5]], "relaxed_in": "r²SCAN", "starting_structure": "a calculated one from the Open Quantum Materials Database"}, "values": {"conductivity_W_per_m_K": 14, "conductivity_by_axis_W_per_m_K": {"a": 15, "b": 14, "c": 14}, "isotopically_pure_conductivity_W_per_m_K": 15, "conductivity_in_100_nm_grains_W_per_m_K": 6.0, "conductivity_by_axis_within_one_100_nm_grain_W_per_m_K": {"a": 6.1, "b": 6.0, "c": 5.7}, "frequency_below_which_heat_is_carried_in_100_nm_grains_cm-1": {"50%": 65, "90%": 140}, "percent_of_heat_by_the_lowest_three_branches_in_100_nm_grains": 60, "lattice_thermal_diffusivity_mm2_per_s": 9.1, "isochoric_heat_capacity_MJ_per_m3_K": 1.57, "heat_carriers": {"median_free_path_nm": 180, "median_speed_km_per_s": 2.6, "median_lifetime_ps": 60, "percent_of_heat_capacity_that_carries_half_the_heat": 0.82}, "frequency_below_which_heat_is_carried_cm-1": {"50%": 44, "90%": 107}, "percent_of_heat_by_frequency_cm-1": {"0 to 20": 12, "20 to 40": 29, "40 to 60": 28, "60 to 80": 13, "80 to 100": 6, "100 to 120": 5, "120 to 140": 2, "over 140": 4}, "percent_of_heat_by_branch": {"1": 29, "2": 30, "3": 22, "4": 2, "5": 3, "6": 3, "7 to 24": 11}, "modes_that_carry_the_most_heat": [{"branch": 3, "at": "q = (0, 0, 1/13)", "equivalent_wavevectors": 2, "frequency_cm-1": 26, "speed_km_per_s": 5.1, "lifetime_ps": 220, "percent_of_heat": 2.0}, {"branch": 1, "at": "q = (0, 0, 1/13)", "equivalent_wavevectors": 2, "frequency_cm-1": 13, "speed_km_per_s": 3.2, "lifetime_ps": 550, "percent_of_heat": 1.9}, {"branch": 2, "at": "q = (0, 1/11, 1/13)", "equivalent_wavevectors": 4, "frequency_cm-1": 21, "speed_km_per_s": 3.4, "lifetime_ps": 250, "percent_of_heat": 1.9}, {"branch": 3, "at": "q = (1/5, 1/11, −1/13)", "equivalent_wavevectors": 4, "frequency_cm-1": 42, "speed_km_per_s": 5.3, "lifetime_ps": 97, "percent_of_heat": 1.8}, {"branch": 2, "at": "q = (0, 1/11, 0)", "equivalent_wavevectors": 2, "frequency_cm-1": 17, "speed_km_per_s": 3.2, "lifetime_ps": 440, "percent_of_heat": 1.8}, {"branch": 3, "at": "q = (1/5, 0, −1/13)", "equivalent_wavevectors": 2, "frequency_cm-1": 31, "speed_km_per_s": 5.2, "lifetime_ps": 160, "percent_of_heat": 1.7}, {"branch": 3, "at": "q = (0, 1/11, 0)", "equivalent_wavevectors": 2, "frequency_cm-1": 25, "speed_km_per_s": 4.9, "lifetime_ps": 180, "percent_of_heat": 1.7}, {"branch": 1, "at": "q = (1/5, 0, 0)", "equivalent_wavevectors": 2, "frequency_cm-1": 20, "speed_km_per_s": 3.2, "lifetime_ps": 390, "percent_of_heat": 1.6}], "heat_capacity_weighted_anharmonic_linewidth_percent_of_frequency": 0.75, "cubic_forces_at_classical_thermal_displacements_percent_of_harmonic": 18, "four_phonon_percent_of_heat_carrying_phonons_scattering": 8, "tunnelling_percent_of_conductivity": 1}, "ground_state": {"method": "r²SCAN", "program": "dft", "energy_above_hull_meV_per_atom": 12, "magnetic_order": "none"}, "notes_on_the_results": {"notes": ["The conductivity would be 8% higher without four-phonon scattering, and unchanged in the relaxation-time approximation.", "Our own correction for the longest sound waves, which phono3py's mesh samples poorly, gives 12% of the conductivity.", "By the fitted force constants, the lowest optical mode at Γ is 83 cm⁻¹, with 57% of its kinetic energy on As (33% on As1 and 23% on As2), 19% on Mg and 18% on Ge; and the lowest mode of the waves that double the cell, at q = (1, 0, 1/2), is 56 cm⁻¹, with 60% of its kinetic energy on As (31% on As1 and 29% on As2) and 32% on Ge.", "A separate calculation of its harmonic spectrum, by frozen waves, found no imaginary mode at its own wavevectors."]}, "run_times": {"this_property": ["Drawing of randomly displaced supercells: 1 s on 4 vCPUs (Intel Xeon).", "r²SCAN single point, 78 runs: from 9 s (40 atoms, 9 k-points) to 27 s (40 atoms, 3×3×3 k-mesh) on 16 vCPUs (AMD EPYC), summing to 18 min.", "r²SCAN single point, 104 runs: from 14 s (24 atoms, 9 k-points) to 35 s (32 atoms, 9 k-points) on 4 vCPUs (AMD EPYC), summing to 42 min.", "r²SCAN DFPT permittivity and Born charges with their ground state (8 atoms, 135 k-points, 476-point k-mesh for the density and further k-points of its own for the field's response): 1.9 min on 16 vCPUs (AMD EPYC).", "phono3py and FourPhonon, phonon Boltzmann transport with three-phonon scattering and randomly sampled four-phonon processes, after a fit of force constants to given forces (8 atoms, 1,430 three-phonon q-points): 4.7 min on 16 vCPUs (Intel Xeon).", "Together these used 9.3 vCPU-hours."]}}